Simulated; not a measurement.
{"series": "Capture at the levels of As_Si–O_C in 4H-SiC", "what_changes": "the charge", "about": "These values are gathered from the members' own records, and the series may have further members that aren't given here. A pair of members is compared in the methods that have both. The methods disagree on it if two put it in opposite orders, each by more than any stated margin, and it's otherwise too close to tell if one is within that margin. Signs are counted likewise. A percentage is null where the mean size is within the margin. Agreement between methods doesn't show that they're right.", "quantities": [{"quantity": "the level above the valence band, in eV", "methods_and_checks": ["DFT, in supercells of 120 to 224 sites, with the screened hybrid HSE06, r²SCAN with 1/ε∞ of exact exchange (DD-r²SCAN), the middle-range hybrid HISS and plain r²SCAN. Each has its own band edges and its own curves, along the line between the two charges' minima. A small v is a vacancy. HSE06's levels passed their lab check, missing 55 measured ones, mostly in Si, Ge and GaN, by 0.13 eV on average (10% of the gap), while HISS's and r²SCAN's failed it. HSE06's differences within a host missed by 0.14 eV, nearly their own mean size, its only three in oxides were about 0.4 eV too shallow, and no gate oxide or silicon nitride was checked."], "members": [{"member": "(+3/+2)", "note": "It lies on the hexagonal site of C and the quasi-cubic site of Si. Its own record has further notes. It's outside the gap in r²SCAN.", "HSE06": 0.1, "HISS": 0.27, "r²SCAN": -0.28}, {"member": "(+2/+1)", "note": "It lies on the hexagonal site of C and the quasi-cubic site of Si.", "HSE06": 0.63, "DD-r²SCAN": 0.79, "HISS": 0.91, "r²SCAN": 0.29}]}, {"quantity": "the mean of the two charges' relaxation energies, in eV", "methods_and_checks": ["DFT, in supercells of 120 to 224 sites, with the screened hybrid HSE06, r²SCAN with 1/ε∞ of exact exchange (DD-r²SCAN), the middle-range hybrid HISS and plain r²SCAN. Each has its own band edges and its own curves, along the line between the two charges' minima. A small v is a vacancy. These missed their lab check: 20 in HSE06, mostly in GaN, were too large by 0.17 eV on average (53% of their mean), as an offset and not a factor, though changes within a host were good to 28%."], "members": [{"member": "(+3/+2)", "note": "It lies on the hexagonal site of C and the quasi-cubic site of Si. Its own record has further notes.", "HSE06": 0.72, "DD-r²SCAN": 0.69, "HISS": 0.82, "r²SCAN": 0.58}, {"member": "(+2/+1)", "note": "It lies on the hexagonal site of C and the quasi-cubic site of Si.", "HSE06": 0.65, "DD-r²SCAN": 0.66, "HISS": 0.71, "r²SCAN": 0.6}], "agreement": {"margin": 0.03, "all methods": {"on_each_member's_sign": {"disagree": 0}, "on_each_pair's_order": {"agree": 0, "disagree": 0, "too_close_to_tell": 1}}, "DD-r²SCAN against HSE06": {"on_each_member's_sign": {"disagree": 0}, "on_each_pair's_order": {"agree": 0, "disagree": 0, "too_close_to_tell": 1}, "mean_difference": -0.01, "mean_absolute_difference_as_percent_of_the_mean_size": 2.9, "mean_absolute_difference_in_changes_between_members_as_percent_of_their_mean_size": 57.1}, "HISS against HSE06": {"on_each_member's_sign": {"disagree": 0}, "on_each_pair's_order": {"agree": 1, "disagree": 0}, "mean_difference": 0.08, "mean_absolute_difference_as_percent_of_the_mean_size": 11.7, "mean_absolute_difference_in_changes_between_members_as_percent_of_their_mean_size": 57.1}, "r²SCAN against HSE06": {"on_each_member's_sign": {"disagree": 0}, "on_each_pair's_order": {"agree": 0, "disagree": 0, "too_close_to_tell": 1}, "mean_difference": -0.095, "mean_absolute_difference_as_percent_of_the_mean_size": 13.9, "mean_absolute_difference_in_changes_between_members_as_percent_of_their_mean_size": 128.6}}}, {"quantity": "the classical barrier to capturing a hole, in eV, where the level is in the gap and the curves give one under 2.5", "methods_and_checks": ["DFT, in supercells of 120 to 224 sites, with the screened hybrid HSE06, r²SCAN with 1/ε∞ of exact exchange (DD-r²SCAN), the middle-range hybrid HISS and plain r²SCAN. Each has its own band edges and its own curves, along the line between the two charges' minima. A small v is a vacancy. These missed their lab check: half of 16 in HSE06 were 0.12 to 2.3 eV where the measured activation energy is under 0.09, so a high one doesn't show that the real capture is slow."], "members": [{"member": "(+3/+2)", "note": "It lies on the hexagonal site of C and the quasi-cubic site of Si. Its own record has further notes.", "HISS": 0.09}, {"member": "(+2/+1)", "note": "It lies on the hexagonal site of C and the quasi-cubic site of Si.", "HSE06": 0.0, "DD-r²SCAN": 0.01, "HISS": 0.01, "r²SCAN": 0.04}]}]}